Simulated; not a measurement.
{"formula": "Ca2WO5", "space_group": "C2", "property": "surface energy and band edges", "of": {"face": "(1 1 0)", "terminations": ["half a plane of O, with CaO at 1.20 Å beneath it as cut", "half a plane of O, with CaO at 1.07 Å beneath it as cut"]}, "method": {"name": "r²SCAN on a slab", "program": "dft"}, "notes": ["The cut leaves half of one plane on each side, and a face that ends in a whole plane can have very different values.", "The cut breaks 9.5 Ca–O (2.30 to 2.69 Å) and 3.2 W–O (1.79 to 2.45 Å) bonds per nm², for the two new faces together.", "The slab's two sides differ, so its energy and stress are their means, and any pair of numbers is in the order of the terminations.", "The slab is bare and stoichiometric. A learned potential (PET-OMat) chose its cut.", "The values leave out spin–orbit coupling.", "The remaining notes are on the crystal's structure and ground state.", "In a wide-gap oxide of Ti, V, Nb, Ta, Mo or W, the gap in r²SCAN is typically 0 to 15% below the measured edge of absorption, by our tests."], "caution": "Some of these results are doubtful; see the notes after them.", "values": {"mean_surface_energy_J_per_m2": null, "ionisation_energy_eV": null, "electron_affinity_eV": null}, "structure": {"cell": {"a": 10.57, "b": 4.236, "c": 6.498, "beta": 124.25}, "sites": [["Ca", "4c", 0.1922, 0, 0.7394], ["W", "2a", 0, 0.0603, 0], ["O", "2a", 0, 0.4826, 0], ["O", "4c", 0.0452, 0.9809, 0.3191], ["O", "4c", 0.2107, -0.0008, 0.125]], "relaxed_in": "r²SCAN", "starting_structure": "a calculated one from the Alexandria database", "slab": {"atoms": 80, "thickness_A": 19.1, "surface_cell": {"a": 6.0, "b": 10.64, "gamma": 98.8}}}, "ground_state": {"method": "r²SCAN", "program": "dft", "energy_above_hull_meV_per_atom": 71, "magnetic_order": "none"}, "notes_on_the_results": {"notes": ["As cut, the slab has an electric field inside, from a polar cut or from charge that passes between its sides, and it wasn't relaxed. Another termination of this face needn't have one. Such a field tilts a slab's levels, and makes its energy depend on its thickness. So its figures are unreliable, and none is given as a value.", "The remaining notes are on the crystal's structure and ground state.", "Another structure of this formula, one from the Materials Project in space group P2_1/c, lies 29 meV per atom below the crystal."], "on_the_method": {"known_error": "None applies, since it gives no value."}}, "run_times": {"this_property": ["The learned potential PET-OMat, first guess at the structure, which DFT may not use (8 atoms): 8 s on 4 vCPUs (AMD EPYC).", "The learned potential PET-OMat, screening and relaxations of candidate slabs, 4 runs (at most 128 atoms): from 34 s (1 face) to 7.0 min (14 faces) on 16 vCPUs, summing to 10 min.", "r²SCAN relaxation in a fixed cell, 6 runs (cell with vacuum): from 9 s (24 atoms, 16 k-points, 6 steps) to 78 s (80 atoms, 9 k-points, 9 steps) on 16 vCPUs, summing to 3.0 min.", "r²SCAN single point, 10 runs: from 8 s (8 atoms, 5×5×5 k-mesh) to 32 s (24 atoms, 25 k-points, cell with vacuum) on 4 vCPUs (AMD EPYC), summing to 3.0 min.", "r²SCAN single point, 10 runs: from 16 s (32 atoms, 25 k-points, cell with vacuum) to 5.7 min (80 atoms, 60 k-points, cell with vacuum) on 16 vCPUs (AMD EPYC), summing to 13 min.", "r²SCAN single point with band energies, 3 runs (cell with vacuum): from 41 s (32 atoms, 25 k-points, bands at 43 k-points) to 77 s (80 atoms, 9 k-points, bands at 13 k-points) on 16 vCPUs (AMD EPYC), summing to 2.7 min.", "r²SCAN single point with band energies, 2 runs (8 atoms, bands at 1 k-point): 6 s (45 k-points) and 7 s (75 k-points) on 4 vCPUs (AMD EPYC).", "HSE06 single point with band energies (8 atoms, 45 k-points, bands at 7 k-points): 12 s on 16 vCPUs (AMD EPYC).", "HSE06 single point, 3 runs (cell with vacuum): from 18 s (24 atoms, 9 k-points) to 52 s (48 atoms, 4 k-points) on 16 vCPUs (AMD EPYC), summing to 95 s.", "Together these used 8.5 vCPU-hours.", "These runs were for 5 cuts of its faces together."]}}